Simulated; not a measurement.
{"formula": "Pd2TiIn", "space_group": "Fm-3m", "property": "relaxed structure and ground state", "method": {"name": "HSEsol", "program": "dft", "in_general": "The crystal is relaxed with density functional theory in a plane-wave PAW code, using HSEsol, a hybrid of PBEsol with a quarter of exact exchange at short range, with spin. DFT starts from a learned potential's guess (PET-MAD or PET-OMat) where that lies near the starting structure, and from the starting structure too where the guess goes far. A few collinear magnetic orders are tried wherever a moment survives, and the relaxation keeps the starting symmetry unless such an order lowers it. All this is at 0 K, for perfectly ordered crystals, without zero-point energy, spin–orbit coupling, a Hubbard U or long-range dispersion forces. Here r²SCAN relaxes each crystal first and searches its magnetic orders. HSEsol then relaxes it again on a coarser k-mesh, and its energy is corrected to the usual mesh by the change that r²SCAN shows between the two. In HSE06, where we tested it, that leaves an error of about 2 meV per atom in an insulator, and up to 20 in a metal. Where both functionals give a crystal no moments and a gap of over 0.15 eV, and r²SCAN shows that the coarser mesh displaces its structure, that is corrected in the same way.", "caveats": ["In a magnetic alloy or element, HSEsol has several states of the d orbitals, and one of lower symmetry may lie below this one. In our tests in HSE06 one did in four of eight such metals, by 0.04 to 0.21 eV per atom.", "HSEsol keeps HSE06's screening length, which HSE06's authors chose partly by its agreement with 13 solids' measured band gaps."]}, "notes": ["In a magnetic alloy or element, HSEsol has several states of the d orbitals, and one of lower symmetry may lie below this one. In our tests in HSE06 one did in four of eight such metals, by 0.04 to 0.21 eV per atom.", "HSEsol began from r²SCAN's result, and ran on a coarser k-mesh. Its energy is corrected to the usual mesh by the change that r²SCAN shows between the two, which in a metal leaves it uncertain by 5 to 20 meV per atom."], "structure": {"cell": {"a": 6.341}, "sites": [["Pd", "8c", 0.25, 0.25, 0.25], ["Ti", "4a", 0, 0, 0], ["In", "4b", 0.5, 0.5, 0.5]], "relaxed_in": "HSEsol", "starting_structure": "a calculated one from the Materials Cloud three-dimensional crystals database, as copied in the data set Massive Atomic Diversity", "before_relaxation": {"space_group": "Fm-3m", "cell": {"a": 6.359}, "sites": [["Pd", "8c", 0.25, 0.25, 0.25], ["Ti", "4a", 0, 0, 0], ["In", "4b", 0.5, 0.5, 0.5]]}}, "values": {"volume_Å3_per_atom": 15.94, "density_g_per_cm3": 9.78, "formation_energy_eV_per_atom": -0.725, "band_gap_eV": 0.0, "magnetic_order": "ferromagnetic", "net_spin_moment_μB_per_formula_unit": 0.69, "largest_atomic_spin_moment_μB": 0.48}, "notes_on_the_results": {"notes": ["Relaxed Pd₂TiIn: space group Fm-3m, 4 atoms in the primitive cell, 15.94 Å³ per atom, 9.78 g/cm³", "Neighbours: Pd has 4 In at 2.75 Å, 4 Ti at 2.75 Å and 6 Pd at 3.17 Å. Ti has 8 Pd at 2.75 Å and 6 In at 3.17 Å. In has 8 Pd at 2.75 Å and 6 Ti at 3.17 Å.", "Formation energy: −0.725 eV per atom, from fcc Pd (space group Fm-3m, ferromagnetic in the lowest state that our search found in HSEsol, unlike the real metal), ω-Ti (space group P6/mmm, ferrimagnetic in the lowest state that our search found in HSEsol, unlike the real metal; HSEsol puts this form 27 meV per atom lower than hcp Ti) and tetragonal In (space group I4/mmm).", "Magnetism: ferromagnetic, with a net moment of 0.69 μB per formula unit (μ₀M = 0.126 T). The moments within atomic spheres, whose radii are about 0.4 of each atom's shortest bond and so grow with it, are Pd 0.05, Ti 0.48 μB. r²SCAN gives smaller moments or none. These came from a start with parallel high spins in HSEsol, which ended 3 meV per atom below its run from r²SCAN's state, before any atom moved. Opposed spins of that size weren't tried, so they may lie lower.", "r²SCAN had relaxed the crystal to 16.39 Å³ per atom.", "Band gap (HSEsol): none, so it is a metal."]}, "run_times": {"this_calculation": ["r²SCAN single point, 18 runs: from 4 s (4 atoms, 8×8×8 k-mesh, light settings) to 13 s (8 atoms, 256 k-points, spin-polarised, light settings) on 4 vCPUs (AMD EPYC), summing to 2.2 min.", "r²SCAN relaxation, 3 runs (4 atoms, 4 steps): from 8 s (8×8×8 k-mesh, spin-polarised) to 12 s (15×15×15 k-mesh) on 4 vCPUs (AMD EPYC), summing to 29 s.", "HSEsol single point, 3 runs (4 atoms, 7×7×7 k-mesh): from 34 s to 91 s (both of those: spin-polarised) on 16 vCPUs, summing to 2.9 min.", "HSEsol relaxation, 2 runs (4 atoms, 7×7×7 k-mesh, 5 steps): 2.1 min and 2.4 min (spin-polarised) on 16 vCPUs.", "Together these used 2.2 vCPU-hours."]}}